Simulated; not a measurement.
{"formula": "Cs2CdNp2S6", "space_group": "C2/m", "property": "a calculation that gave no result", "of": {"calculation": "an absorption spectrum", "settings": {"gap": "HSE06", "wavelength": 589, "thickness": 500}}, "method": {"name": "an absorption spectrum, for the crystal as relaxed in r²SCAN+rVV10", "program": "dft"}, "notes": ["The remaining notes are on the crystal's structure and ground state.", "A partly filled 5f shell has several states in r²SCAN, and a calculation can end in one that is up to 0.1 eV per atom above the lowest, with another gap and another ranking of the magnetic orders.", "The ground state's moments on neptunium are the spins alone, without the orbital moments that spin–orbit coupling brings. The real moments on neptunium, and their order, may be quite different, or they may vanish.", "With moments on an open 5f shell, the gap in r²SCAN+rVV10 was typically one to two thirds of HSE06's in our tests, both without spin–orbit coupling, which may narrow them.", "With spin–orbit coupling a gap in r²SCAN+rVV10 is usually too narrow, so it needn't be nearer the real one than the gap without.", "r²SCAN+rVV10 can choose the wrong magnetic order, or give one to a crystal that really has none."], "structure": {"cell": {"a": 6.888, "b": 11.976, "c": 8.475, "beta": 104.9}, "sites": [["Cs", "4g", 0, 0.1621, 0], ["Cd", "2c", 0, 0, 0.5], ["Np", "4h", 0, 0.3339, 0.5], ["S", "4i", 0.2824, 0, 0.321], ["S", "8j", 0.2284, 0.1721, 0.68]], "relaxed_in": "r²SCAN+rVV10", "starting_structure": "a calculated one from the Alexandria database"}, "ground_state": {"method": "r²SCAN+rVV10", "program": "dft", "energy_above_hull_meV_per_atom": 0, "magnetic_order": "antiferromagnetic"}, "notes_on_the_results": {"notes": ["The electrons settled in another state when the spectrum was calculated."]}, "run_times": {"this_calculation": ["r²SCAN+rVV10 single point with independent-particle optics (22 atoms, 72 k-points, 1 k-point for the optics, 83 empty bands, spin-polarised): 4.2 min on 16 vCPUs (Intel Xeon)."]}}